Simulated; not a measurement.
{"series": "The hops that limit the travel of guests with a vacancy of Ga in zinc-blende GaSb, at the charge -3", "what_changes": "the guest", "about": "These values are gathered from the members' own records, and the series may have further members that aren't given here. A pair of members is compared in the methods that have both. The methods disagree on it if two put it in opposite orders, each by more than any stated margin, and it's otherwise too close to tell if one is within that margin. Signs are counted likewise. A percentage is null where the mean size is within the margin. Agreement between methods doesn't show that they're right.", "quantities": [{"quantity": "the migration volume, in Å³", "methods_and_checks": ["Plane-wave PAW DFT, from supercells' stresses, with each method on its own lattice. This kind missed its check against measurements. The main methods missed five measured migration volumes, all small, by 93% of their mean size on average. Only one was in a host with a gap, germanium, where r²SCAN has the right sign but over twice the size. No saddle's anisotropy was checked. A migration volume can depend on the supercell's size, mostly in oxides and Ge. In r²SCAN a larger supercell changed 13 of 77 migration volumes by over 10% and 0.5 Å³, with a median of 19% among those. Ten of them were among the 32 in oxides, and two among the five in Ge."], "members": [{"member": "Al on a site of Ga paired with a vacancy of Ga", "note": "The atom that moves most is Ga.", "r²SCAN": 0.8, "HSE06": 0.4, "PBEsol": 0.6}, {"member": "B on a site of Ga paired with a vacancy of Ga", "note": "The atom that moves most is B.", "r²SCAN": 0.9, "HSE06": 0.0, "PBEsol": -1.2}, {"member": "Fe on a site of Ga paired with a vacancy of Ga", "note": "The atom that moves most is Ga.", "r²SCAN": -1.7, "HSE06": -1.0, "PBEsol": -2.2}, {"member": "In on a site of Ga paired with a vacancy of Ga", "note": "The atom that moves most is Ga.", "r²SCAN": -0.2, "HSE06": -0.6, "PBEsol": -0.4}, {"member": "Sc on a site of Ga paired with a vacancy of Ga", "note": "The atom that moves most is Ga.", "r²SCAN": 11.0, "HSE06": 10.7, "DD-r²SCAN": 10.6}], "agreement": {"margin": 0.7, "all methods": {"on_each_member's_sign": {"agree": 2, "disagree": 1, "too_close_to_tell": 2}, "on_each_pair's_order": {"agree": 7, "disagree": 1, "too_close_to_tell": 2}}, "HSE06 against r²SCAN": {"on_each_member's_sign": {"agree": 2, "disagree": 0, "too_close_to_tell": 3}, "on_each_pair's_order": {"agree": 7, "disagree": 0, "too_close_to_tell": 3}, "mean_difference": -0.26, "mean_absolute_difference_as_percent_of_the_mean_size": 18.5, "mean_absolute_difference_in_changes_between_members_as_percent_of_their_mean_size": 12.5}, "PBEsol against r²SCAN": {"on_each_member's_sign": {"agree": 1, "disagree": 1, "too_close_to_tell": 2}, "on_each_pair's_order": {"agree": 4, "disagree": 1, "too_close_to_tell": 1}, "mean_difference": -0.75, "mean_absolute_difference_as_percent_of_the_mean_size": 83.3, "mean_absolute_difference_in_changes_between_members_as_percent_of_their_mean_size": 68.2}}}]}